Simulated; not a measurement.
{"formula": "C4H3KN2O4", "space_group": "C2/c", "property": "band gap", "method": {"name": "HSE06, without phonons or spin–orbit coupling, but for the values that name the coupling", "program": "dft"}, "notes": ["Coordinates of k are in the reciprocal axes of the conventional cell."], "structure": {"cell": {"a": 8.48, "b": 13.359, "c": 11.119, "beta": 99.58}, "sites": [["K", "8f", 0.1378, 0.0931, 0.4389], ["C", "8f", 0.1326, 0.2795, 0.8717], ["C", "8f", 0.1698, 0.1747, 0.8637], ["C", "8f", 0.1891, 0.3494, 0.1964], ["C", "8f", 0.2175, 0.3648, 0.8424], ["O", "8f", 0.0912, 0.1084, 0.904], ["O", "8f", 0.1101, 0.2686, 0.5484], ["O", "8f", 0.1299, 0.4469, 0.872], ["O", "8f", 0.1593, 0.1211, 0.1985], ["N", "8f", 0.0008, 0.3174, 0.9154], ["N", "8f", -0.0062, 0.4146, 0.9156], ["H", "8f", 0.0843, 0.3057, 0.1567], ["H", "8f", 0.163, 0.4291, 0.1887], ["H", "8f", 0.2162, 0.3275, 0.2924]], "relaxed_in": "r²SCAN+rVV10", "starting_structure": "a measured one from the Crystallography Open Database"}, "values": {"band_gap_eV": 4.08, "gap_type": "indirect", "valence_top_at": "Γ", "conduction_bottom_at": "zone-boundary point k = (0, 1, 0)", "least_direct_gap_eV": 4.12, "least_direct_gap_at": "Γ", "band_gap_with_spin_orbit_eV": 4.08}, "ground_state": {"method": "r²SCAN+rVV10", "program": "dft", "energy_above_hull_meV_per_atom": 446, "band_gap_eV": 3.22, "magnetic_order": "none"}, "notes_on_the_results": {"notes": ["Spin–orbit coupling doesn't change the gap in r²SCAN on this structure, and so is taken not to change HSE06's."], "on_the_method": {"known_error": "In our tests on crystals other than halides to which it gave 4 to 6 eV, HSE06 missed 14 measured band gaps by 0.4 eV on average, nearly always too narrow, and 28 edges of absorption by as much, either way."}}, "run_times": {"this_property": ["HSE06 single point with band energies (56 atoms, 12 k-points, bands at 2 k-points): 5.5 min on 16 vCPUs (AMD EPYC).", "r²SCAN single point, 2 runs (56 atoms): 5 s (18 k-points) and 18 s (75 k-points) on 16 vCPUs (AMD EPYC).", "r²SCAN single point with band energies, 2 runs (56 atoms, 18 k-points): 15 s (bands at 20 k-points) and 29 s (bands at 52 k-points) on 16 vCPUs (AMD EPYC).", "r²SCAN+SOC single point with band energies (56 atoms, 18 k-points, with a search for the band edges): 26 min on 16 vCPUs (AMD EPYC).", "Together these used 8.8 vCPU-hours.", "Of these, the runs added for a study of the band edges with spin–orbit coupling used 7.3 vCPU-hours."]}}